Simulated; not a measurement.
{"formula": "FeSb4O12", "space_group": "P1", "property": "spontaneous polarisation and its reversal", "method": {"name": "r²SCAN+U (U = 2.5 eV on Fe), with a search for a non-polar structure from which the Berry phase could be followed, at 0 K", "program": "The DFT code, with our own scripts for that search", "known_error": "The error of these figures isn't known, since our tests against measurement counted no such run."}, "notes": ["References were sought only in the cell of the crystal's magnetic order. An antipolar order that needs a larger cell wasn't tried, and could lie far lower, even below the crystal.", "The search can miss a real ferroelectric, as in our tests it did NaNO₂, which reverses by turning its groups.", "The values leave out spin–orbit coupling.", "The remaining notes are on the crystal's structure and ground state.", "In our tests on oxides, the gap in r²SCAN with a U missed measured ones by 0.5 eV on average, and was about as often too wide as too narrow.", "r²SCAN+U can choose the wrong magnetic order, or give one to a crystal that really has none."], "caution": "Some of these results are doubtful; see the notes after them.", "values": {"spontaneous_polarisation_μC_per_cm2": null, "switching_barrier_upper_bound_meV_per_atom": null, "polar_well_depth_upper_bound_meV_per_atom": null, "ideal_switching_field_upper_bound_MV_per_cm": null}, "structure": {"cell": {"a": 5.125, "b": 5.425, "c": 7.436, "alpha": 85.14, "beta": 89.83, "gamma": 88.48}, "sites": [["Fe", "1a", 0.0037, 0.004, 0.0031], ["Sb", "1a", 0.0041, 0.5937, 0.7847], ["Sb", "1a", 0.4927, 0.1238, 0.2956], ["Sb", "1a", 0.5003, 0.1108, 0.7778], ["Sb", "1a", 0.971, 0.5799, 0.3016], ["O", "1a", 0.1048, 0.6335, 0.0491], ["O", "1a", 0.1777, 0.9247, 0.7584], ["O", "1a", 0.1577, 0.2688, 0.3536], ["O", "1a", 0.3061, 0.782, 0.357], ["O", "1a", 0.3251, 0.4282, 0.7287], ["O", "1a", 0.3586, 0.111, 0.041], ["O", "1a", 0.627, 0.0991, 0.5374], ["O", "1a", 0.6531, 0.4361, 0.2262], ["O", "1a", 0.7174, 0.8194, 0.8676], ["O", "1a", 0.806, 0.9233, 0.2258], ["O", "1a", 0.8168, 0.2863, 0.8692], ["O", "1a", 0.8632, 0.6153, 0.5452]], "relaxed_in": "r²SCAN+U (U = 2.5 eV on Fe)", "starting_structure": "a calculated one from the Alexandria database"}, "ground_state": {"method": "r²SCAN+U", "program": "dft", "energy_above_hull_meV_per_atom": 114, "magnetic_order": "antiferromagnetic"}, "notes_on_the_results": {"notes": ["This run failed a check, so its figures are only in these notes, as calculated, and aren't given as values. The non-polar structure that was found is so distant that, without a firm path to it, it says little of the polar well.", "No polarisation or barrier is given. The reference is a non-polar structure halfway to the reversed crystal, but its moments aren't the crystal's. Each atom is taken straight to a nearby place of its kind in the reversed copy, so routes on which a group turns far, and most on which layers slide, aren't tried.", "Relaxed with its symmetry held, the reference has space group P-1, and came out 307 meV per atom above the crystal.", "With its own axes and origin, it has a = 5.271 Å, b = 5.333 Å, c = 7.871 Å, alpha = 93.01°, beta = 90.09° and gamma = 90.75°, with Fe at 1a (0, 0, 0), Sb at 2i (0.0111, 0.4928, 0.2456), Sb at 2i (0.4886, 0.01, 0.7331), O at 1c (0, 0.5, 0), O at 1f (0.5, 0, 0.5), O at 1g (0, 0.5, 0.5), O at 1h (0.5, 0.5, 0.5), O at 2i (0.1722, 0.188, 0.7757), O at 2i (0.2101, 0.1688, 0.1985), O at 2i (0.2823, 0.739, 0.8114) and O at 2i (0.3346, 0.6762, 0.2312).", "Another reference, in space group P-1, lies 308 meV per atom above the crystal. It gives no polarisation, since its moments aren't the crystal's.", "The reference lies so high that it says little of how firmly the crystal is polar, and no depth is given for the polar well.", "The search found only far references, which take a large shear, or a shift of over 1.2 Å for some atom or 0.56 Å as a root mean square. A real crystal may well not switch by so long a route."]}, "run_times": {"this_property": ["The learned potential PET-OMat, screening of polarisation-switching paths (34 atoms, 2 paths): 36 s on 4 vCPUs (AMD EPYC).", "r²SCAN+U relaxation, 6 runs (34 atoms, spin-polarised): from 35 s (48 k-points, 2 steps) to 3.2 min (54 k-points, 15 steps) on 16 vCPUs (AMD EPYC), summing to 9.4 min.", "r²SCAN+U single point with band energies, 4 runs (34 atoms, 96 k-points, spin-polarised): from 51 s (bands at 14 k-points) to 2.9 min (bands at 174 k-points) on 16 vCPUs (AMD EPYC), summing to 7.4 min.", "Together these used 4.5 vCPU-hours."]}}